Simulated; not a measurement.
{"series": "Loss of a proton from M(V) with 1 × glycinate, at a net charge of −1", "what_changes": "the element M", "about": "These values are gathered from the members' own records, and the series may have further members that aren't given here. A pair of members is compared in the methods that have both. The methods disagree on it if two put it in opposite orders, each by more than any stated margin, and it's otherwise too close to tell if one is within that margin. Signs are counted likewise. A percentage is null where the mean size is within the margin. Agreement between methods doesn't show that they're right.", "quantities": [{"quantity": "pKa, with 12 outer waters", "methods_and_checks": ["Single points in def2-TZVPD and SMD water, with any CCSD(T) in a local approximation (DLPNO) and near its basis limit, on B3LYP-D4's structures and vibrations of the lowest forms that a learned potential proposed, at 25 °C. Any CCSD(T) has ωB97M-V's outer waters. All methods share their arrangements, which scatter by about 6 kJ/mol a solute, so small differences between members may be chance. Against 183 pKa values of complexes and oxoacids that were measured, or follow from measured constants, ωB97M-V's values with 12 outer waters were 1.6 powers of ten off on average (26% of their mean size), with a mean error of −0.3. The other methods' average misses were: PBE0-D3(BJ) 2.2, r²SCAN-D4 2.6, CCSD(T) 2.1 (on 81). Between like-charged cases that differ only in the ion or the ligand, the 1548 changes were off by 55% of their measured mean size, and 90% of the 1221 of a power of ten or more had the right sign. Within one oxidation state, the 563 changes were off by 80% of their measured mean size, and 85% of the 362 of a power of ten or more had the right sign. The check of ωB97M-V, whose marks were 2 powers of ten, 50% and 85%, was missed. ", {"for": ["Ta"], "about": "The local approximation can err more for a metal's oxo ions than for other species. On seven such reactions it was within 0.04 eV of canonical CCSD(T) for four, and off by 1.0, 2.2 and 2.3 powers of ten for the rest, the last being for HMnO₄'s pKa with no outer waters, which it puts at −2.0 against the canonical −4.3 (about 50% off)."}], "members": [{"member": "As", "note": "[As(C₂H₄NO₂)(OH)₅]⁻ ⇌ [AsO₃(C₂H₄NO₂)]²⁻ + 2 H₂O + H⁺.", "ωB97M-V": 9.2, "PBE0-D3(BJ)": 4.5, "r²SCAN-D4": 6.2, "CCSD(T)": 2.7}, {"member": "Ta", "note": "[TaO(C₂H₄NO₂)(OH)₃]⁻ + H₂O ⇌ [TaO(C₂H₄NO₂)(OH)₄]²⁻ + H⁺.", "ωB97M-V": 11.3, "PBE0-D3(BJ)": 11.2, "r²SCAN-D4": 10.4, "CCSD(T)": 12.6}], "agreement": {"margin": 0.5, "all methods": {"on_each_member's_sign": {"agree": 2, "disagree": 0}, "on_each_pair's_order": {"agree": 1, "disagree": 0}}, "PBE0-D3(BJ) against ωB97M-V": {"on_each_member's_sign": {"agree": 2, "disagree": 0}, "on_each_pair's_order": {"agree": 1, "disagree": 0}, "mean_difference": -2.4, "mean_absolute_difference_as_percent_of_the_mean_size": 23.4, "mean_absolute_difference_in_changes_between_members_as_percent_of_their_mean_size": 219.0}, "r²SCAN-D4 against ωB97M-V": {"on_each_member's_sign": {"agree": 2, "disagree": 0}, "on_each_pair's_order": {"agree": 1, "disagree": 0}, "mean_difference": -1.95, "mean_absolute_difference_as_percent_of_the_mean_size": 19.0, "mean_absolute_difference_in_changes_between_members_as_percent_of_their_mean_size": 100.0}, "CCSD(T) against ωB97M-V": {"on_each_member's_sign": {"agree": 2, "disagree": 0}, "on_each_pair's_order": {"agree": 1, "disagree": 0}, "mean_difference": -2.6, "mean_absolute_difference_as_percent_of_the_mean_size": 38.0, "mean_absolute_difference_in_changes_between_members_as_percent_of_their_mean_size": 371.4}}}, {"quantity": "pKa, with no outer waters", "methods_and_checks": ["Single points in def2-TZVPD and SMD water, with any CCSD(T) in a local approximation (DLPNO) and near its basis limit, on B3LYP-D4's structures and vibrations of the lowest forms that a learned potential proposed, at 25 °C. Each species' form was chosen by ωB97M-V, allowing for outer waters, and so needn't be its lowest without them, or in another method. Against 184 pKa values of complexes and oxoacids that were measured, or follow from measured constants, ωB97M-V's values with no outer waters were 3.7 powers of ten off on average (61% of their mean size), with a mean error of −1.6. The other methods' average misses were: PBE0-D3(BJ) 3.7, r²SCAN-D4 3.6, LC-ωPBE-D3(BJ) 3.8, CCSD(T) 4.3 (on 98). Between like-charged cases that differ only in the ion or the ligand, the 1583 changes were off by 91% of their measured mean size, and 87% of the 1256 of a power of ten or more had the right sign. Within one oxidation state, the 564 changes were off by 118% of their measured mean size, and 85% of the 363 of a power of ten or more had the right sign. The check of ωB97M-V, whose marks were 2 powers of ten, 50% and 85%, was missed. ", {"for": ["Ta"], "about": "The local approximation can err more for a metal's oxo ions than for other species. On seven such reactions it was within 0.04 eV of canonical CCSD(T) for four, and off by 1.0, 2.2 and 2.3 powers of ten for the rest, the last being for HMnO₄'s pKa with no outer waters, which it puts at −2.0 against the canonical −4.3 (about 50% off)."}], "members": [{"member": "As", "note": "[As(C₂H₄NO₂)(OH)₅]⁻ ⇌ [AsO₃(C₂H₄NO₂)]²⁻ + 2 H₂O + H⁺.", "ωB97M-V": 7.9, "PBE0-D3(BJ)": 9.7, "r²SCAN-D4": 10.6, "LC-ωPBE-D3(BJ)": 9.7, "CCSD(T)": 3.1}, {"member": "Ta", "note": "[TaO(C₂H₄NO₂)(OH)₃]⁻ + H₂O ⇌ [TaO(C₂H₄NO₂)(OH)₄]²⁻ + H⁺.", "ωB97M-V": 15.2, "PBE0-D3(BJ)": 18.1, "r²SCAN-D4": 16.1, "LC-ωPBE-D3(BJ)": 18.5, "CCSD(T)": 18.2}], "agreement": {"margin": 0.5, "all methods": {"on_each_member's_sign": {"agree": 2, "disagree": 0}, "on_each_pair's_order": {"agree": 1, "disagree": 0}}, "PBE0-D3(BJ) against ωB97M-V": {"on_each_member's_sign": {"agree": 2, "disagree": 0}, "on_each_pair's_order": {"agree": 1, "disagree": 0}, "mean_difference": 2.35, "mean_absolute_difference_as_percent_of_the_mean_size": 20.3, "mean_absolute_difference_in_changes_between_members_as_percent_of_their_mean_size": 15.1}, "r²SCAN-D4 against ωB97M-V": {"on_each_member's_sign": {"agree": 2, "disagree": 0}, "on_each_pair's_order": {"agree": 1, "disagree": 0}, "mean_difference": 1.8, "mean_absolute_difference_as_percent_of_the_mean_size": 15.6, "mean_absolute_difference_in_changes_between_members_as_percent_of_their_mean_size": 24.7}, "LC-ωPBE-D3(BJ) against ωB97M-V": {"on_each_member's_sign": {"agree": 2, "disagree": 0}, "on_each_pair's_order": {"agree": 1, "disagree": 0}, "mean_difference": 2.55, "mean_absolute_difference_as_percent_of_the_mean_size": 22.1, "mean_absolute_difference_in_changes_between_members_as_percent_of_their_mean_size": 20.5}, "CCSD(T) against ωB97M-V": {"on_each_member's_sign": {"agree": 2, "disagree": 0}, "on_each_pair's_order": {"agree": 1, "disagree": 0}, "mean_difference": -0.9, "mean_absolute_difference_as_percent_of_the_mean_size": 33.8, "mean_absolute_difference_in_changes_between_members_as_percent_of_their_mean_size": 106.8}}}]}